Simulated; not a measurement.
{"formula": "C24H40O6", "space_group": "P-1", "property": "spin–orbit splittings at the band edges", "method": {"name": "r²SCAN with spin–orbit coupling", "program": "dft", "known_error": "In our tests on 11 semiconductors with no atom heavier than tellurium, r²SCAN's split-off energies were typically 5% under the measured ones (in Carrier and Wei, arXiv:cond-mat/0403409), while its gaps are usually too narrow, and its spin splittings have had only one test against measurement (Sakano et al., arXiv:1205.3005)."}, "notes": ["The bands, and so the gap, were made self-consistent with spin–orbit coupling, with no atom moved.", "The crystal has an inversion, which with time reversal keeps every level twofold, so no band's spins are split.", "Coordinates of k are in the reciprocal axes of the conventional cell.", "The remaining notes are on the crystal's structure and ground state.", "In a crystal of molecules, the gap in r²SCAN+rVV10 was typically 35 to 45% narrower than by G₀W₀ in our tests."], "structure": {"cell": {"a": 6.842, "b": 8.743, "c": 10.224, "alpha": 97.28, "beta": 98.84, "gamma": 104.47}, "sites": [["C", "2i", -0.0236, 0.2371, 0.1461], ["C", "2i", 0.0476, 0.4915, 0.7473], ["C", "2i", 0.064, 0.33, 0.4005], ["C", "2i", 0.0697, 0.3812, 0.2638], ["C", "2i", 0.1245, 0.2493, 0.0464], ["C", "2i", 0.2709, 0.4194, 0.0874], ["C", "2i", 0.2958, 0.9476, 0.3626], ["C", "2i", 0.2964, 0.4453, 0.2418], ["C", "2i", 0.3912, 0.6187, 0.3107], ["C", "2i", 0.4474, 0.8943, 0.287], ["C", "2i", 0.4652, 0.4424, 0.0344], ["C", "2i", 0.4804, 0.9766, 0.1681], ["H", "2i", 0.0184, 0.612, 0.3331], ["H", "2i", -0.0447, 0.1237, 0.1835], ["H", "2i", 0.0486, 0.4486, 0.8428], ["H", "2i", 0.0458, 0.2273, 0.9415], ["H", "2i", 0.0962, 0.7083, 0.5873], ["H", "2i", 0.1757, 0.7582, 0.9017], ["H", "2i", 0.1461, 0.429, 0.4822], ["H", "2i", 0.1315, 0.2306, 0.4107], ["H", "2i", 0.1492, 0.9299, 0.2945], ["H", "2i", 0.2072, 0.5423, 0.7389], ["H", "2i", 0.214, 0.1626, 0.0565], ["H", "2i", 0.1914, 0.5054, 0.0533], ["H", "2i", 0.269, 0.8807, 0.4442], ["H", "2i", 0.3565, 0.075, 0.4047], ["H", "2i", 0.3351, 0.9501, 0.0967], ["H", "2i", 0.4084, 0.064, 0.8831], ["H", "2i", 0.4072, 0.0913, 0.6449], ["H", "2i", 0.4518, 0.3754, 0.389], ["H", "2i", 0.4474, 0.6436, 0.9468], ["H", "2i", 0.465, 0.8938, 0.7988], ["O", "2i", 0.3664, 0.7232, 0.2307], ["O", "2i", 0.4226, 0.3515, 0.2913], ["O", "2i", 0.4782, 0.6564, 0.428]], "relaxed_in": "r²SCAN+rVV10", "starting_structure": "a measured one from the Crystallography Open Database"}, "values": {"r²SCAN_gap_without_the_coupling_eV": 4.8, "r²SCAN_gap_with_the_coupling_eV": 4.8, "valence_top_at": "zone-boundary point k = (−0.5, 0.5, 0.5)", "conduction_bottom_at": "Γ", "valence_spin_splitting_meV": 0, "valence_spin_splitting_coefficient_α_eV_Å": 0, "conduction_spin_splitting_meV": 0, "conduction_spin_splitting_coefficient_α_eV_Å": 0}, "ground_state": {"method": "r²SCAN+rVV10", "program": "dft", "energy_above_hull_meV_per_atom": 116, "magnetic_order": "none"}, "notes_on_the_results": {"notes": ["Without the coupling, neither edge is a threefold level that lies clear of the other bands, so no split-off energy is given.", "The remaining notes are on the crystal's structure and ground state.", "Its volume ends 6% smaller than in the measured structure from which it began. The calculation leaves out thermal and zero-point expansion."]}, "run_times": {"this_property": ["r²SCAN single point, 2 runs (70 atoms): 12 s (72 k-points) and 21 s (24 k-points) on 16 vCPUs.", "r²SCAN single point with band energies, 2 runs (70 atoms, 24 k-points): 15 s (bands at 53 k-points) and 38 s (bands at 76 k-points) on 16 vCPUs.", "r²SCAN+SOC single point with band energies (70 atoms, 24 k-points, with a search for the band edges over many further k-points): 17 s on 16 vCPUs (AMD EPYC).", "Together these used 27 vCPU-minutes."]}}